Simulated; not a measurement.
{"formula": "BaInBi2", "space_group": "C2/c", "property": "Bader charges", "method": {"name": "r²SCAN+rVV10, with Bader's analysis of the density", "program": "our DFT code", "known_error": "In our tests on over 100 crystals, our DFT code's and VASP's mean charges of an element differed by 0.01 e in the median, and by about 0.3 e at most, in perchlorates, where our DFT code's match a calculation with all the electrons."}, "notes": ["A Bader charge is not an oxidation state: in a salt it's usually smaller, and in an alloy it also counts how the atoms share the space.", "Our own script averages the atoms' charges, and gives any maximum of the density on a bond between two like atoms of a non-metal or metalloid to those atoms.", "Electrons between the atoms, as in an electride, count as an atom's unless the density has a maximum there.", "The values leave out spin–orbit coupling."], "structure": {"cell": {"a": 7.091, "b": 13.122, "c": 6.899, "beta": 118.63}, "sites": [["Ba", "4e", 0, 0.1357, 0.25], ["In", "4e", 0, 0.7236, 0.25], ["Bi", "8f", 0.1896, 0.3952, 0.1629]], "relaxed_in": "r²SCAN+rVV10", "starting_structure": "a calculated one from the Alexandria database"}, "values": {"mean_charges_e": {"Ba": 1.27, "In": 0.02, "Bi": -0.65}, "mean_basin_volumes_Å3": {"Ba": 30.2, "In": 27.7, "Bi": 41.5}}, "ground_state": {"method": "r²SCAN+rVV10", "program": "our DFT code", "energy_above_hull_meV_per_atom": 42, "magnetic_order": "none"}, "notes_on_the_results": {"notes": ["The remaining notes are on the crystal's structure and ground state.", "Spin–orbit coupling takes the ground state's density of states at the Fermi level from 0.35 to 0.42 per eV per atom."]}, "run_times": {"this_property": ["Our DFT code, r²SCAN+rVV10 single point with Bader charges (8 atoms, 7×7×7 k-mesh): 18 s on 16 vCPUs (AMD EPYC)."]}}